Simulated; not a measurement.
{"formula": "Y3Ru2Si4", "space_group": "C2/m", "property": "optical response and colour of a metal", "method": {"name": "r²SCAN", "program": "dft", "known_error": "In our tests on 21 metals, its reflectance near 633 nm missed the measured one by 4 percentage points in the median, but by 19 to 28 in copper, TiN and AuAl₂, and in an earlier test by 38 in VN."}, "notes": ["The spectrum is that of independent particles, without local fields or spin–orbit coupling. The free electrons' damping isn't calculated, but taken as 0.1 eV. The transitions between bands are smeared by 0.1 eV, and their lifetimes, which would smooth peaks and dips, are left out.", "A reflectance is a flat surface's at normal incidence, and the colour is that of its mirror reflection in daylight. They and ε are means over polarisations. The film is free-standing and has that mean ε, and the sunlight is AM1.5G. The sphere is far smaller than the wavelength, and a value for a range is a mean over photon energy.", "The lowest plasmon is taken as the first energy at which ε₁ rises through zero with an ε₂ under 2, or under 5 if that zero is sharp. The strongest peak of energy loss can lie far higher. Over 8 eV ε₁ often grazes zero, so the plasmon can be many eV wide, and another zero could have counted. Its energy hasn't been tested against measurement."], "structure": {"cell": {"a": 10.68, "b": 4.167, "c": 8.008, "beta": 108.56}, "sites": [["Y", "2a", 0, 0, 0], ["Y", "4i", 0.3837, 0, 0.3037], ["Ru", "4i", 0.3154, 0, 0.6435], ["Si", "4i", 0.1037, 0, 0.4089], ["Si", "4i", 0.2779, 0, 0.9218]], "relaxed_in": "r²SCAN", "starting_structure": "a calculated one from the Alexandria database"}, "values": {"unscreened_plasma_energy_of_free_electrons_eV": 2.96, "least_unscreened_plasma_energy_over_polarisations_eV": 2.23, "polarisation_of_plasmon_and_onset": "in the direction in which the crystal conducts best", "lowest_plasmon_eV": 16.93, "interband_onset_eV": null, "reflectance_percent": {"450 nm": 44, "550 nm": 44, "633 nm": 45, "650 nm": 46}, "permittivity_at_633_nm": {"ε1": 2.8, "ε2": 14}, "interband_ε2": {"0.5 eV": 40, "0.75 eV": 40, "1 eV": 31, "1.25 eV": 25, "1.5 eV": 18, "2 eV": 14, "3 eV": 12, "5 eV": 8.7}, "colour_CIELAB": {"L*": 72, "a*": 1, "b*": 1, "C*": 1}, "sunlight_absorbed_by_an_opaque_piece_percent": 49, "daylight_through_a_10_nm_film_percent": 31, "width_of_hyperbolic_range_eV": 0.0, "absorption_of_a_small_sphere_in_water_um2_per_um3": {"400 to 700 nm": 15, "700 to 1350 nm": 6.6}, "mean_interband_ε2_from_800_to_2500_nm": 31}, "ground_state": {"method": "r²SCAN", "program": "dft", "energy_above_hull_meV_per_atom": 43, "magnetic_order": "none"}, "notes_on_the_results": {"notes": ["The free electrons' plasma energy is 2.96 eV (3.4 along b, 3.2 at 23° from a and 2.2 at 42° from c). The plasmon is given for light polarised in the direction in which the crystal conducts best. That polarisation's ε₁ first rises through zero at 1.09 eV, but with an ε₂ of 27 that is too damped to count as a plasmon. The lowest zero that is sharp, or has little loss, is the plasmon at 16.93 eV.", "For light polarised in the direction in which the crystal conducts best, the ε₂ of the transitions between bands is already over 1 at 0.3 eV, the lowest energy that is looked at, so no onset is given. A clear window, in which it stays under 1 just above the plasmon, is looked for only where the plasmon lies under 5 eV.", "At 633 nm, by axis, ε is −2.5 + 17i along b, 4.0 + 14i at 34° from a and 7.1 + 11i at 53° from c. Depending on the polarisation, the reflectance runs from 37 to 54%, a contrast of 17 points.", "The absorption of a small sphere of it in water has no strong, clear peak between 0.5 and 5 eV, but rises to 49 μm² per μm³ by 5 eV. The sphere's plasmon needs ε₁ near −3.5 and a small ε₂.", "From 0.36 eV to 1.64 eV, ε₁ is negative for one polarisation and positive for another, and that is the widest of several such stretches. But to count as hyperbolic it has to be larger in size than ε₂ in both, and no such range is 0.05 eV wide. Within that stretch it comes nearest at 0.49 eV, where ε is −22 + 54i along b and 16 + 38i perpendicular to the ab plane."]}, "run_times": {"this_property": ["r²SCAN single point with independent-particle optics (9 atoms, 450 k-points, 225-point k-mesh for the optics, 117 bands, k·p interpolation between the k-points): 36 s on 16 vCPUs (AMD EPYC)."]}}